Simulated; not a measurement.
{"formula": "HfPtZn11", "space_group": "C2/m", "property": "optical response and colour of a metal", "method": {"name": "r²SCAN", "program": "dft", "known_error": "In our tests on 21 metals, its reflectance near 633 nm missed the measured one by 4 percentage points in the median, but by 19 to 28 in copper, TiN and AuAl₂, and in an earlier test by 38 in VN."}, "notes": ["The spectrum is that of independent particles, without local fields or spin–orbit coupling. The free electrons' damping isn't calculated, but taken as 0.1 eV. The transitions between bands are smeared by 0.1 eV, and their lifetimes, which would smooth peaks and dips, are left out.", "A reflectance is a flat surface's at normal incidence, and the colour is that of its mirror reflection in daylight. They and ε are means over polarisations. The film is free-standing and has that mean ε, and the sunlight is AM1.5G. The sphere is far smaller than the wavelength, and a value for a range is a mean over photon energy. The dip is the lowest clear local minimum from 390 to 750 nm, and its place is only rough.", "The lowest plasmon is taken as the first energy at which ε₁ rises through zero with an ε₂ under 2, or under 5 if that zero is sharp. The strongest peak of energy loss can lie far higher. Over 8 eV ε₁ often grazes zero, so the plasmon can be many eV wide, and another zero could have counted. Its energy hasn't been tested against measurement."], "structure": {"cell": {"a": 5.067, "b": 12.303, "c": 6.61, "beta": 112.1}, "sites": [["Hf", "2a", 0, 0, 0], ["Pt", "2c", 0, 0, 0.5], ["Zn", "2d", 0, 0.5, 0.5], ["Zn", "4e", 0.25, 0.25, 0], ["Zn", "8j", 0.0977, 0.3942, 0.208], ["Zn", "8j", 0.1679, 0.1752, 0.3502]], "relaxed_in": "r²SCAN", "starting_structure": "a calculated one from the Alexandria database"}, "values": {"unscreened_plasma_energy_of_free_electrons_eV": 5.05, "least_unscreened_plasma_energy_over_polarisations_eV": 4.46, "polarisation_of_plasmon_and_onset": "in the direction in which the crystal conducts best", "lowest_plasmon_eV": 13.21, "interband_onset_eV": null, "reflectance_percent": {"450 nm": 53, "550 nm": 55, "633 nm": 60, "650 nm": 61}, "permittivity_at_633_nm": {"ε1": -5.2, "ε2": 21}, "dip_in_reflectance": {"wavelength_nm": 480, "reflectance_percent": 52}, "interband_ε2": {"0.5 eV": 84, "0.75 eV": 67, "1 eV": 47, "1.25 eV": 32, "1.5 eV": 24, "2 eV": 20, "3 eV": 21, "5 eV": 6.7}, "plasmonic_quality_−ε1/ε2_at_633_nm": 0.25, "colour_CIELAB": {"L*": 79, "a*": 3, "b*": 3, "C*": 4}, "sunlight_absorbed_by_an_opaque_piece_percent": 35, "daylight_through_a_10_nm_film_percent": 23, "width_of_hyperbolic_range_eV": 0.0, "absorption_of_a_small_sphere_in_water_um2_per_um3": {"400 to 700 nm": 13, "700 to 1350 nm": 4.3}, "mean_interband_ε2_from_800_to_2500_nm": 49}, "ground_state": {"method": "r²SCAN", "program": "dft", "energy_above_hull_meV_per_atom": 39, "magnetic_order": "none"}, "notes_on_the_results": {"notes": ["The free electrons' plasma energy is 5.05 eV (5.9 at 11° from a, 4.7 at 33° from c and 4.5 along b). The plasmon is given for light polarised in the direction in which the crystal conducts best. That polarisation's ε₁ first rises through zero at 2.49 eV, but with an ε₂ of 16 that is too damped to count as a plasmon. The lowest zero that is sharp, or has little loss, is the plasmon at 13.21 eV.", "For light polarised in the direction in which the crystal conducts best, the ε₂ of the transitions between bands is already over 1 at 0.3 eV, the lowest energy that is looked at, so no onset is given. A clear window, in which it stays under 1 just above the plasmon, is looked for only where the plasmon lies under 5 eV.", "At 633 nm, depending on the polarisation, the reflectance runs from 57 to 62%, a contrast of 5 points.", "The absorption of a small sphere of it in water has no strong, clear peak between 0.5 and 5 eV, but rises to 63 μm² per μm³ by 5 eV. The sphere's plasmon needs ε₁ near −3.5 and a small ε₂.", "From 2.35 eV to 3.08 eV, ε₁ is negative for one polarisation and positive for another. But to count as hyperbolic it has to be larger in size than ε₂ in both, and no such range is 0.05 eV wide. Within that stretch it comes nearest at 2.90 eV, where ε is −2.5 + 18i at 46° from a and 2.9 + 21i along b."]}, "run_times": {"this_property": ["r²SCAN single point with independent-particle optics (13 atoms, 375 k-points, 160 bands, k·p interpolation between the k-points): 86 s on 16 vCPUs (Intel Xeon)."]}}